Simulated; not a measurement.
{"material": "ReB₂ on AlAs(001)", "family": "metallic compounds on III–V and II–VI semiconductors", "design": {"semiconductor": "AlAs", "face": "(001)", "contact": "ReB2"}, "name": "ReB₂ on AlAs(001)", "semiconductor": "AlAs", "semiconductor_face": "(001)", "contact": "ReB2", "contact_structure": "relaxed from COD 2310090", "contact_space_group": "P6_3/mmc", "spin": "none, so any magnetic order is left out", "terminating_element": null, "segregated_element": null, "method": "Periodic cells of alternating semiconductor and contact, each with two interfaces and its own orientation of the contact, which takes the strain. The learned potential PET-MAD chose each cell's endings and arrangement. Our DFT code then relaxed all but the semiconductor's middle in r²SCAN (PAW, 480 eV). A barrier joins r²SCAN's Fermi level to the bulk's HSE06 band edges through the electrostatic potential in that middle, with spin–orbit coupling in the valence edge. It and the interface energy are means of the cell's two interfaces. The interface energy is against the bulk semiconductor and the strained contact, whose strain energy is the learned potential's, at the chemical potentials given, which are in the middle of any range that is left free, and against the pure element for any added atoms. That with no reservoir has each cell at the potentials that favour it least, of those that the two crystals allow. A relaxation has settled once its forces are under 0.12 eV/Å and the next step promises under 0.03 eV, or once they are under 0.35 eV/Å and two steps have gained under 0.03 eV.", "check_against_measurements": {"summary": "This method failed its comparison with measurements on such contacts. Against 47 published barriers of cleanly laid contacts on III–V crystals, nearly all pure metals and two on an antimony-covered face, it was 0.30 eV off (root mean square), and 0.19 eV too low on average. The difference between two contacts on one crystal was 0.22 eV off, which is worse than the 0.17 eV of predicting none, though the difference between two semiconductors under one metal did beat that. These compounds, the ordered alloys and interface energies are unchecked. So these values are this method's, and aren't known to be a real contact's.", "properties": {}}, "notes": ["arsenic's chemical potential is against its layers as r²SCAN relaxed them, which lie much further apart than in grey arsenic", "every interface is clean and at 0 K; the search lets the outer 3 to 4 Å of each crystal mix, which for a reactive metal can take up most or all of the contact, as that may be only 11 Å thick", "the search is short and can miss the lowest arrangement, and the barriers have no image lowering or band bending", "the k-mesh is shifted to leave out the zone's centre, so states at a band's very edge aren't sampled; a negative barrier means that the Fermi level lies in the band, and its size is rough", "VASP supplied the band edges' small steps from the k-mesh to the true extrema, and the spin–orbit shift"], "electron_barrier_eV": 1.11, "hole_barrier_eV": 0.88, "hse06_band_gap_eV": 1.99, "interface_energy_J_per_m2": 3.03, "interface_energy_with_no_reservoir_J_per_m2": 3.91, "values_are": "means over the cells", "cells_without_a_result": 0, "barrier_standard_error_eV": 0.11, "barrier_standard_error_is": "from these cells' scatter", "chemical_potentials_against_the_elements_eV": {"Al": -0.63, "As": -0.63, "Re": -0.69, "B": -0.34}, "cells": [{"contact_face": "(0001)", "contact_strains_percent": [1.4, -6.7], "area_angstrom2": 96.7, "formula": "Al51As51B112Re70", "electron_barrier_eV": 1.12, "hole_barrier_eV": 0.87, "interface_energy_J_per_m2": 3.09, "rough_electron_barriers_at_the_semiconductors_upper_and_lower_faces_from_the_field_in_its_middle_eV": [1.41, 0.84], "k_mesh": [6, 2, 1], "largest_force_eV_per_angstrom": 0.053, "relaxation_settled": true, "thickest_mixed_layer_angstrom": 0.0, "contact_atoms": 182, "contact_atoms_over_3.6_angstrom_from_the_semiconductors": 143, "structure_from_the_learned_potential": {"lattice_angstrom": [[4.014, 4.014, 0.0], [-12.041, 12.041, 0.0], [-1.747, -0.252, 40.648]], "species": ["B", "B", "B", "B", "B", "B", "B", "B", "B", "B", "B", "B", "B", "B", "B", "B", "B", "B", "B", "B", "B", "B", "B", "B", "B", "B", "B", "B", "Re", "Re", "Re", "Re", "Re", "Re", "Re", "Re", "Re", "Re", "Re", "Re", "Re", "Re", "As", "As", "As", "As", "Al", "Al", "Al", "Al", "Al", "Al", "Al", "Al", "As", "As", "As", "As", "As", "As", "Al", "Al", "Al", "Al", "Al", "Al", "As", "As", "As", "As", "As", "As", "Al", "Al", "Al", "Al", "Al", "Al", "As", "As", "As", "As", "As", "As", "Al", "Al", "Al", "Al", "Al", "Al", "As", "As", "As", "As", "As", "As", "Al", "Al", "Al", "Al", "Al", "Al", "As", "As", "As", "As", "As", "As", "Al", "Al", "Al", "Al", "Al", "Al", "As", "As", "As", "As", "As", "As", "Al", "Al", "Al", "Al", "Al", "Al", "As", "As", "As", "As", "As", "As", "Al", "Al", "Al", "Al", "Al", "Al", "Al", "As", "As", "As", "As", "As", "Re", "Re", "Re", "Re", "Re", "Re", "Re", "Re", "Re", "Re", "Re", "Re", "Re", "Re", "B", "B", "B", "B", "B", "B", "B", "B", "B", "B", "B", "B", "B", "B", "B", "B", "B", "B", "B", "B", "B", "B", "B", "B", "B", "B", "B", "B", "Re", "Re", "Re", "Re", "Re", "Re", "Re", "Re", "Re", "Re", "Re", "Re", "Re", "Re", "B", "B", "B", "B", "B", "B", "B", "B", "B", "B", "B", "B", "B", "B", "B", "B", "B", "B", "B", "B", "B", "B", "B", "B", "B", "B", "B", "B", "Re", "Re", "Re", "Re", "Re", "Re", "Re", "Re", "Re", "Re", "Re", "Re", "Re", "Re", "B", "B", "B", "B", "B", "B", "B", "B", "B", "B", "B", "B", "B", "B", "B", "B", "B", "B", "B", "B", "B", "B", "B", "B", "B", "B", "B", "B", "Re", "Re", "Re", "Re", "Re", "Re", "Re", "Re", "Re", "Re", "Re", "Re", "Re", "Re"], "cartesian_positions_angstrom": [[-6.94, 9.748, -15.02], [-1.211, 5.178, -14.996], [-4.935, 11.759, -15.015], [-9.532, 10.615, -14.971], [-1.777, 8.044, -14.989], [-4.351, 8.887, -14.987], [-3.2, 3.171, -14.98], [-6.353, 6.889, -14.984], [-7.518, 12.621, -14.969], [-8.082, 15.503, -14.95], [-3.786, 6.038, -14.968], [-10.092, 13.492, -14.942], [1.382, 4.32, -14.941], [-0.62, 2.313, -14.934], [-5.383, 10.163, -14.305], [-7.387, 8.164, -14.3], [-7.97, 11.026, -14.283], [0.354, 5.598, -14.269], [-4.21, 4.451, -14.272], [-5.956, 13.031, -14.259], [-1.644, 3.581, -14.249], [-2.793, 9.323, -14.264], [-2.24, 6.465, -14.26], [-8.52, 13.904, -14.235], [-10.53, 11.898, -14.223], [2.942, 4.75, -14.218], [-4.802, 7.307, -14.236], [0.935, 2.745, -14.201], [-6.933, 9.738, -12.874], [-1.227, 5.193, -12.841], [-4.898, 11.704, -12.861], [-1.752, 8.068, -12.838], [-8.098, 15.488, -12.776], [0.787, 7.174, -12.788], [-9.48, 10.588, -12.761], [-4.338, 8.933, -12.784], [-6.397, 6.888, -12.777], [-10.055, 13.502, -12.735], [1.367, 4.393, -12.729], [-7.501, 12.567, -12.754], [-0.634, 2.319, -12.727], [-3.799, 6.009, -12.722], [0.011, 5.75, -10.805], [-8.453, 13.945, -10.783], [-7.823, 10.792, -10.795], [-4.006, 10.58, -10.768], [-3.106, 7.505, -10.712], [-10.493, 11.873, -10.71], [-2.632, 4.666, -10.695], [-5.834, 12.828, -10.739], [-5.934, 8.758, -10.694], [0.991, 2.819, -10.656], [-5.449, 5.807, -10.458], [-1.598, 1.704, -10.239], [-1.975, 8.055, -8.643], [1.993, 3.855, -8.576], [-2.015, 3.717, -8.576], [-5.871, 7.82, -8.517], [-5.976, 12.885, -8.327], [-10.106, 11.43, -8.304], [-8.015, 12.083, -7.106], [-0.015, 4.039, -7.182], [-7.904, 8.118, -7.146], [0.029, 7.953, -7.163], [-3.926, 8.112, -7.124], [3.901, 3.895, -7.033], [-7.958, 10.081, -5.678], [-8.071, 13.996, -5.605], [-3.994, 6.017, -5.749], [-4.023, 10.11, -5.708], [-0.01, 1.993, -5.745], [-0.02, 5.996, -5.69], [-6.021, 6.021, -4.257], [-6.021, 10.034, -4.257], [-2.007, 2.007, -4.257], [-2.007, 6.021, -4.257], [-10.034, 10.034, -4.257], [2.007, 2.007, -4.257], [-6.021, 8.028, -2.838], [-6.021, 12.041, -2.838], [-2.007, 4.014, -2.838], [-2.007, 8.028, -2.838], [-10.034, 12.041, -2.838], [2.007, 4.014, -2.838], [-4.014, 4.014, -1.419], [-4.014, 8.028, -1.419], [0.0, 0.0, -1.419], [0.0, 4.014, -1.419], [-8.028, 8.028, -1.419], [-8.028, 12.041, -1.419], [-4.014, 6.021, 0.0], [-4.014, 10.034, 0.0], [0.0, 2.007, 0.0], [0.0, 6.021, 0.0], [-8.028, 10.034, 0.0], [-8.028, 14.048, 0.0], [-2.007, 2.007, 1.419], [-2.007, 6.021, 1.419], [-10.034, 10.034, 1.419], [2.007, 2.007, 1.419], [-6.021, 6.021, 1.419], [-6.021, 10.034, 1.419], [-2.007, 4.014, 2.838], [-2.007, 8.028, 2.838], [-10.034, 12.041, 2.838], [2.007, 4.014, 2.838], [-6.021, 8.028, 2.838], [-6.021, 12.041, 2.838], [0.0, 0.0, 4.257], [0.0, 4.014, 4.257], [-8.028, 8.028, 4.257], [-8.028, 12.041, 4.257], [-4.014, 4.014, 4.257], [-4.014, 8.028, 4.257], [0.007, 2.01, 5.711], [0.037, 6.016, 5.681], [-8.042, 10.04, 5.692], [-8.055, 14.039, 5.717], [-3.983, 6.024, 5.613], [-4.031, 10.034, 5.676], [-5.976, 6.04, 7.01], [-2.009, 5.975, 7.046], [-6.038, 14.015, 7.13], [-6.034, 9.993, 7.128], [-1.984, 2.064, 7.169], [1.984, 2.012, 7.205], [-1.772, 7.994, 8.35], [1.984, 4.078, 8.464], [-6.191, 7.966, 8.464], [-9.969, 11.96, 8.562], [-6.043, 12.038, 8.57], [-2.191, 4.085, 8.635], [-3.962, 8.026, 9.271], [-8.0, 11.907, 10.152], [-0.098, 7.721, 10.309], [-1.306, 5.183, 10.702], [-10.967, 12.048, 10.757], [1.392, 4.308, 10.747], [-5.035, 11.92, 10.774], [-8.778, 14.189, 10.879], [-0.701, 2.266, 10.866], [-3.268, 9.737, 10.883], [-7.128, 9.692, 10.913], [-4.022, 6.207, 10.922], [-0.325, 3.992, 12.813], [-9.215, 12.446, 12.842], [-0.902, 6.917, 12.789], [-2.944, 4.924, 12.797], [-5.591, 5.807, 12.805], [-3.541, 7.847, 12.806], [-6.724, 11.471, 12.846], [1.676, 6.064, 12.852], [-8.746, 9.519, 12.907], [-7.221, 14.385, 12.913], [0.24, 1.187, 12.938], [2.259, 3.17, 12.94], [-6.114, 8.659, 12.934], [-4.136, 10.682, 12.942], [-1.375, 5.334, 14.267], [-1.95, 8.201, 14.272], [-3.975, 6.204, 14.279], [0.622, 7.351, 14.292], [-7.682, 12.804, 14.353], [1.199, 4.486, 14.336], [-7.145, 9.927, 14.364], [-6.559, 7.063, 14.352], [-0.808, 2.47, 14.354], [-5.15, 11.95, 14.37], [-9.69, 10.826, 14.381], [-8.254, 15.674, 14.38], [-10.268, 13.666, 14.38], [-4.551, 9.081, 14.36], [-0.939, 6.929, 14.991], [-2.944, 4.921, 15.0], [-3.514, 7.79, 15.014], [-5.525, 5.778, 15.021], [-0.368, 4.065, 15.033], [1.639, 6.074, 15.04], [-9.244, 12.39, 15.07], [-6.691, 11.515, 15.067], [-7.237, 14.396, 15.088], [-8.694, 9.518, 15.084], [2.219, 3.215, 15.091], [0.215, 1.199, 15.092], [-6.106, 8.648, 15.081], [-4.103, 10.669, 15.088], [-5.137, 11.925, 16.614], [-7.138, 9.914, 16.602], [-9.713, 10.787, 16.617], [-8.281, 15.653, 16.624], [-7.709, 12.786, 16.607], [-10.286, 13.646, 16.621], [-0.832, 2.466, 16.595], [0.601, 7.335, 16.563], [1.173, 4.475, 16.597], [-1.402, 5.328, 16.558], [-3.978, 6.184, 16.553], [-6.558, 7.041, 16.599], [-1.97, 8.188, 16.556], [-4.549, 9.049, 16.595], [-4.095, 10.656, 18.123], [-6.1, 8.648, 18.121], [-8.685, 9.512, 18.132], [-7.252, 14.39, 18.14], [-6.68, 11.518, 18.132], [-9.258, 12.385, 18.141], [0.2, 1.204, 18.138], [1.633, 6.075, 18.117], [2.206, 3.212, 18.138], [-0.373, 4.068, 18.116], [-2.947, 4.922, 18.096], [-5.523, 5.778, 18.102], [-0.941, 6.928, 18.097], [-3.516, 7.786, 18.102], [-5.118, 11.935, 18.841], [-7.123, 9.927, 18.838], [-9.706, 10.794, 18.849], [-8.276, 15.67, 18.853], [-7.699, 12.8, 18.846], [-10.282, 13.664, 18.852], [-0.822, 2.482, 18.837], [0.616, 7.353, 18.816], [1.185, 4.49, 18.838], [-1.391, 5.346, 18.814], [-3.965, 6.201, 18.81], [-6.546, 7.058, 18.83], [-1.958, 8.207, 18.811], [-4.539, 9.065, 18.829], [-4.078, 10.671, 20.361], [-6.085, 8.664, 20.36], [-8.67, 9.528, 20.367], [-7.24, 14.405, 20.378], [-6.664, 11.534, 20.366], [-9.247, 12.399, 20.378], [0.214, 1.22, 20.382], [1.651, 6.092, 20.368], [2.22, 3.227, 20.382], [-0.357, 4.085, 20.368], [-2.932, 4.942, 20.352], [-5.509, 5.798, 20.352], [-0.925, 6.948, 20.352], [-3.502, 7.804, 20.352], [-5.118, 11.932, 21.884], [-7.124, 9.926, 21.884], [-9.71, 10.79, 21.897], [-8.276, 15.669, 21.91], [-7.703, 12.797, 21.898], [-10.283, 13.662, 21.912], [-0.818, 2.481, 21.909], [0.618, 7.352, 21.891], [1.188, 4.488, 21.907], [-1.39, 5.345, 21.892], [-3.967, 6.202, 21.883], [-6.546, 7.058, 21.887], [-1.959, 8.209, 21.884], [-4.539, 9.065, 21.885], [-4.091, 10.652, 22.596], [-6.098, 8.645, 22.596], [-8.686, 9.508, 22.597], [-7.257, 14.386, 22.613], [-6.679, 11.515, 22.597], [-9.263, 12.379, 22.613], [0.201, 1.2, 22.626], [1.641, 6.071, 22.616], [2.208, 3.207, 22.625], [-0.368, 4.065, 22.617], [-2.947, 4.923, 22.6], [-5.524, 5.78, 22.596], [-0.938, 6.929, 22.6], [-3.517, 7.787, 22.596], [-5.128, 11.909, 24.112], [-7.134, 9.903, 24.112], [-9.726, 10.772, 24.133], [-8.288, 15.65, 24.156], [-7.718, 12.779, 24.132], [-10.294, 13.642, 24.16], [-0.829, 2.464, 24.165], [0.61, 7.329, 24.136], [1.178, 4.474, 24.159], [-1.399, 5.326, 24.14], [-3.985, 6.189, 24.126], [-6.558, 7.039, 24.137], [-1.968, 8.195, 24.131], [-4.552, 9.05, 24.128]]}, "structure_relaxed_in_r2scan": {"lattice_angstrom": [[4.014, 4.014, 0.0], [-12.041, 12.041, 0.0], [-1.761, -0.24, 40.636]], "species": ["B", "B", "B", "B", "B", "B", "B", "B", "B", "B", "B", "B", "B", "B", "B", "B", "B", "B", "B", "B", "B", "B", "B", "B", "B", "B", "B", "B", "Re", "Re", "Re", "Re", "Re", "Re", "Re", "Re", "Re", "Re", "Re", "Re", "Re", "Re", "As", "As", "As", "As", "Al", "Al", "Al", "Al", "Al", "Al", "Al", "Al", "As", "As", "As", "As", "As", "As", "Al", "Al", "Al", "Al", "Al", "Al", "As", "As", "As", "As", "As", "As", "Al", "Al", "Al", "Al", "Al", "Al", "As", "As", "As", "As", "As", "As", "Al", "Al", "Al", "Al", "Al", "Al", "As", "As", "As", "As", "As", "As", "Al", "Al", "Al", "Al", "Al", "Al", "As", "As", "As", "As", "As", "As", "Al", "Al", "Al", "Al", "Al", "Al", "As", "As", "As", "As", "As", "As", "Al", "Al", "Al", "Al", "Al", "Al", "As", "As", "As", "As", "As", "As", "Al", "Al", "Al", "Al", "Al", "Al", "Al", "As", "As", "As", "As", "As", "Re", "Re", "Re", "Re", "Re", "Re", "Re", "Re", "Re", "Re", "Re", "Re", "Re", "Re", "B", "B", "B", "B", "B", "B", "B", "B", "B", "B", "B", "B", "B", "B", "B", "B", "B", "B", "B", "B", "B", "B", "B", "B", "B", "B", "B", "B", "Re", "Re", "Re", "Re", "Re", "Re", "Re", "Re", "Re", "Re", "Re", "Re", "Re", "Re", "B", "B", "B", "B", "B", "B", "B", "B", "B", "B", "B", "B", "B", "B", "B", "B", "B", "B", "B", "B", "B", "B", "B", "B", "B", "B", "B", "B", "Re", "Re", "Re", "Re", "Re", "Re", "Re", "Re", "Re", "Re", "Re", "Re", "Re", "Re", "B", "B", "B", "B", "B", "B", "B", "B", "B", "B", "B", "B", "B", "B", "B", "B", "B", "B", "B", "B", "B", "B", "B", "B", "B", "B", "B", "B", "Re", "Re", "Re", "Re", "Re", "Re", "Re", "Re", "Re", "Re", "Re", "Re", "Re", "Re"], "cartesian_positions_angstrom": [[-6.921, 9.743, -15.028], [-1.208, 5.159, -15.011], [-4.92, 11.762, -15.022], [-9.526, 10.609, -14.981], [-1.762, 8.032, -15.003], [-4.338, 8.875, -14.997], [-3.194, 3.166, -15.0], [-6.339, 6.884, -15.001], [-7.501, 12.619, -14.98], [-8.076, 15.498, -14.971], [-3.775, 6.026, -14.985], [-10.093, 13.479, -14.956], [1.387, 4.303, -14.967], [-0.618, 2.296, -14.956], [-5.357, 10.164, -14.3], [-7.358, 8.172, -14.298], [-7.951, 11.026, -14.285], [0.364, 5.593, -14.28], [-4.208, 4.443, -14.272], [-5.939, 13.032, -14.255], [-1.635, 3.573, -14.262], [-2.769, 9.314, -14.268], [-2.222, 6.458, -14.271], [-8.517, 13.898, -14.24], [-10.528, 11.891, -14.223], [2.948, 4.731, -14.233], [-4.783, 7.305, -14.244], [0.938, 2.732, -14.21], [-6.913, 9.742, -12.872], [-1.22, 5.165, -12.859], [-4.879, 11.706, -12.859], [-1.768, 8.041, -12.821], [-8.1, 15.464, -12.803], [0.785, 7.155, -12.81], [-9.472, 10.577, -12.767], [-4.336, 8.908, -12.777], [-6.383, 6.875, -12.796], [-10.073, 13.492, -12.736], [1.357, 4.356, -12.741], [-7.49, 12.558, -12.743], [-0.64, 2.275, -12.755], [-3.785, 5.992, -12.751], [-0.036, 5.786, -10.765], [-8.441, 13.978, -10.742], [-7.773, 10.782, -10.756], [-4.011, 10.552, -10.731], [-3.025, 7.399, -10.688], [-10.526, 11.89, -10.706], [-2.608, 4.565, -10.717], [-5.836, 12.832, -10.747], [-5.938, 8.613, -10.723], [0.935, 2.853, -10.653], [-5.444, 5.634, -10.551], [-1.63, 1.63, -10.254], [-2.005, 8.086, -8.599], [1.995, 3.816, -8.564], [-2.013, 3.669, -8.563], [-5.898, 7.884, -8.486], [-5.966, 12.947, -8.336], [-10.098, 11.453, -8.292], [-8.005, 12.107, -7.101], [-0.022, 4.053, -7.18], [-7.896, 8.146, -7.128], [0.021, 7.963, -7.161], [-3.949, 8.149, -7.099], [3.901, 3.904, -7.017], [-7.966, 10.105, -5.669], [-8.066, 14.008, -5.59], [-3.999, 6.031, -5.747], [-4.027, 10.141, -5.687], [-0.007, 2.006, -5.739], [-0.016, 6.005, -5.683], [-6.021, 6.021, -4.257], [-6.021, 10.034, -4.257], [-2.007, 2.007, -4.257], [-2.007, 6.021, -4.257], [-10.034, 10.034, -4.257], [2.007, 2.007, -4.257], [-6.021, 8.028, -2.838], [-6.021, 12.041, -2.838], [-2.007, 4.014, -2.838], [-2.007, 8.028, -2.838], [-10.034, 12.041, -2.838], [2.007, 4.014, -2.838], [-4.014, 4.014, -1.419], [-4.014, 8.028, -1.419], [0.0, 0.0, -1.419], [0.0, 4.014, -1.419], [-8.028, 8.028, -1.419], [-8.028, 12.041, -1.419], [-4.014, 6.021, 0.0], [-4.014, 10.034, 0.0], [0.0, 2.007, 0.0], [0.0, 6.021, 0.0], [-8.028, 10.034, 0.0], [-8.028, 14.048, 0.0], [-2.007, 2.007, 1.419], [-2.007, 6.021, 1.419], [-10.034, 10.034, 1.419], [2.007, 2.007, 1.419], [-6.021, 6.021, 1.419], [-6.021, 10.034, 1.419], [-2.007, 4.014, 2.838], [-2.007, 8.028, 2.838], [-10.034, 12.041, 2.838], [2.007, 4.014, 2.838], [-6.021, 8.028, 2.838], [-6.021, 12.041, 2.838], [0.0, 0.0, 4.257], [0.0, 4.014, 4.257], [-8.028, 8.028, 4.257], [-8.028, 12.041, 4.257], [-4.014, 4.014, 4.257], [-4.014, 8.028, 4.257], [0.004, 2.017, 5.708], [0.04, 6.01, 5.681], [-8.047, 10.042, 5.678], [-8.063, 14.037, 5.707], [-3.98, 6.024, 5.6], [-4.037, 10.028, 5.663], [-5.977, 6.043, 6.983], [-2.011, 5.96, 7.037], [-6.041, 14.014, 7.113], [-6.043, 9.972, 7.112], [-1.982, 2.062, 7.176], [1.98, 2.029, 7.2], [-1.792, 7.995, 8.323], [2.105, 4.082, 8.516], [-6.237, 7.952, 8.462], [-9.997, 11.964, 8.552], [-6.029, 12.023, 8.548], [-2.208, 4.094, 8.641], [-3.993, 8.012, 9.216], [-8.009, 11.885, 10.051], [-0.148, 7.726, 10.264], [-1.334, 5.214, 10.71], [-10.927, 11.983, 10.784], [1.338, 4.323, 10.741], [-5.078, 11.943, 10.782], [-8.799, 14.156, 10.868], [-0.681, 2.235, 10.799], [-3.304, 9.69, 10.894], [-7.14, 9.704, 10.876], [-4.021, 6.219, 10.907], [-0.343, 3.985, 12.826], [-9.237, 12.424, 12.862], [-0.913, 6.915, 12.805], [-2.967, 4.932, 12.832], [-5.604, 5.78, 12.819], [-3.552, 7.828, 12.828], [-6.716, 11.471, 12.865], [1.667, 6.045, 12.87], [-8.736, 9.516, 12.931], [-7.233, 14.372, 12.924], [0.214, 1.175, 12.942], [2.228, 3.164, 12.948], [-6.125, 8.659, 12.93], [-4.139, 10.674, 12.959], [-1.376, 5.338, 14.277], [-1.953, 8.204, 14.285], [-3.98, 6.207, 14.305], [0.626, 7.352, 14.3], [-7.678, 12.808, 14.358], [1.198, 4.491, 14.342], [-7.131, 9.932, 14.366], [-6.555, 7.074, 14.35], [-0.812, 2.472, 14.356], [-5.144, 11.965, 14.376], [-9.691, 10.83, 14.375], [-8.253, 15.672, 14.38], [-10.269, 13.662, 14.38], [-4.555, 9.082, 14.358], [-0.939, 6.928, 15.015], [-2.945, 4.917, 15.023], [-3.522, 7.796, 15.037], [-5.54, 5.777, 15.04], [-0.371, 4.072, 15.054], [1.626, 6.075, 15.051], [-9.248, 12.389, 15.084], [-6.689, 11.525, 15.083], [-7.238, 14.392, 15.095], [-8.7, 9.525, 15.094], [2.209, 3.214, 15.104], [0.21, 1.193, 15.105], [-6.11, 8.646, 15.079], [-4.112, 10.676, 15.104], [-5.128, 11.935, 16.618], [-7.128, 9.922, 16.596], [-9.706, 10.803, 16.622], [-8.274, 15.653, 16.62], [-7.699, 12.794, 16.609], [-10.277, 13.646, 16.619], [-0.823, 2.474, 16.582], [0.609, 7.342, 16.579], [1.182, 4.481, 16.597], [-1.394, 5.331, 16.557], [-3.974, 6.189, 16.54], [-6.558, 7.045, 16.598], [-1.967, 8.196, 16.56], [-4.544, 9.057, 16.596], [-4.093, 10.663, 18.141], [-6.099, 8.652, 18.134], [-8.68, 9.522, 18.146], [-7.245, 14.396, 18.157], [-6.675, 11.526, 18.149], [-9.253, 12.392, 18.161], [0.204, 1.204, 18.15], [1.638, 6.079, 18.131], [2.209, 3.213, 18.154], [-0.368, 4.071, 18.134], [-2.945, 4.925, 18.11], [-5.526, 5.782, 18.118], [-0.939, 6.933, 18.119], [-3.515, 7.793, 18.122], [-5.112, 11.946, 18.849], [-7.116, 9.934, 18.841], [-9.697, 10.803, 18.854], [-8.27, 15.675, 18.858], [-7.69, 12.81, 18.854], [-10.276, 13.669, 18.857], [-0.814, 2.485, 18.837], [0.622, 7.358, 18.825], [1.191, 4.495, 18.84], [-1.387, 5.349, 18.816], [-3.963, 6.204, 18.804], [-6.543, 7.066, 18.834], [-1.955, 8.213, 18.816], [-4.536, 9.073, 18.834], [-4.083, 10.678, 20.356], [-6.089, 8.664, 20.354], [-8.67, 9.533, 20.364], [-7.239, 14.414, 20.374], [-6.667, 11.538, 20.365], [-9.248, 12.405, 20.373], [0.213, 1.22, 20.375], [1.648, 6.094, 20.359], [2.219, 3.224, 20.375], [-0.36, 4.085, 20.359], [-2.936, 4.947, 20.345], [-5.515, 5.805, 20.344], [-0.93, 6.945, 20.346], [-3.506, 7.804, 20.345], [-5.112, 11.942, 21.877], [-7.117, 9.932, 21.88], [-9.699, 10.796, 21.9], [-8.271, 15.673, 21.903], [-7.695, 12.807, 21.894], [-10.278, 13.666, 21.907], [-0.813, 2.484, 21.897], [0.622, 7.357, 21.875], [1.191, 4.49, 21.89], [-1.388, 5.348, 21.88], [-3.963, 6.209, 21.868], [-6.543, 7.064, 21.88], [-1.956, 8.214, 21.87], [-4.535, 9.07, 21.877], [-4.092, 10.658, 22.571], [-6.096, 8.649, 22.571], [-8.679, 9.513, 22.582], [-7.251, 14.394, 22.593], [-6.675, 11.522, 22.578], [-9.257, 12.386, 22.591], [0.202, 1.205, 22.601], [1.639, 6.074, 22.586], [2.208, 3.213, 22.6], [-0.369, 4.07, 22.586], [-2.949, 4.927, 22.577], [-5.525, 5.786, 22.566], [-0.938, 6.936, 22.569], [-3.516, 7.792, 22.57], [-5.121, 11.922, 24.107], [-7.12, 9.913, 24.113], [-9.714, 10.782, 24.142], [-8.282, 15.661, 24.146], [-7.709, 12.79, 24.13], [-10.292, 13.646, 24.161], [-0.825, 2.469, 24.156], [0.612, 7.333, 24.114], [1.178, 4.475, 24.134], [-1.394, 5.336, 24.134], [-3.978, 6.198, 24.111], [-6.551, 7.052, 24.126], [-1.962, 8.198, 24.113], [-4.544, 9.053, 24.125]]}}, {"contact_face": "(0001)", "contact_strains_percent": [-2.3, -5.9], "area_angstrom2": 80.6, "formula": "Al43As41B72Re48", "electron_barrier_eV": 1.29, "hole_barrier_eV": 0.7, "interface_energy_J_per_m2": 3.1, "rough_electron_barriers_at_the_semiconductors_upper_and_lower_faces_from_the_field_in_its_middle_eV": [1.15, 1.43], "k_mesh": [6, 2, 1], "largest_force_eV_per_angstrom": 0.064, "relaxation_settled": true, "thickest_mixed_layer_angstrom": 0.0, "contact_atoms": 120, "contact_atoms_over_3.6_angstrom_from_the_semiconductors": 88, "structure_from_the_learned_potential": {"lattice_angstrom": [[4.014, 4.014, 0.0], [-12.041, 8.028, 0.0], [2.469, -2.319, 36.573]], "species": ["B", "B", "B", "B", "B", "B", "B", "B", "B", "B", "B", "B", "B", "B", "B", "B", "B", "B", "B", "B", "B", "B", "B", "B", "Re", "Re", "Re", "Re", "Re", "Re", "Re", "Re", "Re", "Re", "Re", "Re", "As", "As", "As", "Al", "Al", "Al", "Al", "Al", "Al", "As", "As", "As", "As", "As", "Al", "Al", "Al", "Al", "Al", "As", "As", "As", "As", "As", "Al", "Al", "Al", "Al", "Al", "As", "As", "As", "As", "As", "Al", "Al", "Al", "Al", "Al", "As", "As", "As", "As", "As", "Al", "Al", "Al", "Al", "Al", "As", "As", "As", "As", "As", "Al", "Al", "Al", "Al", "Al", "As", "As", "As", "As", "As", "Al", "Al", "Al", "Al", "Al", "As", "As", "As", "As", "As", "Al", "Al", "Al", "Al", "Al", "Al", "Al", "As", "As", "As", "Re", "Re", "Re", "Re", "Re", "Re", "Re", "Re", "Re", "Re", "Re", "Re", "B", "B", "B", "B", "B", "B", "B", "B", "B", "B", "B", "B", "B", "B", "B", "B", "B", "B", "B", "B", "B", "B", "B", "B", "Re", "Re", "Re", "Re", "Re", "Re", "Re", "Re", "Re", "Re", "Re", "Re", "B", "B", "B", "B", "B", "B", "B", "B", "B", "B", "B", "B", "B", "B", "B", "B", "B", "B", "B", "B", "B", "B", "B", "B", "Re", "Re", "Re", "Re", "Re", "Re", "Re", "Re", "Re", "Re", "Re", "Re"], "cartesian_positions_angstrom": [[-8.832, 6.657, -14.852], [-6.822, 8.661, -14.842], [-7.497, 11.344, -14.83], [-4.147, 7.985, -14.809], [-2.806, 2.644, -14.808], [-9.511, 9.333, -14.823], [-0.804, 4.649, -14.803], [-6.15, 5.981, -14.806], [1.873, 3.984, -14.799], [-1.473, 7.324, -14.783], [-0.123, 1.973, -14.792], [-3.489, 5.322, -14.778], [-7.701, 5.519, -14.129], [-8.37, 8.199, -14.14], [-6.36, 10.209, -14.139], [-2.365, 4.203, -14.105], [-5.695, 7.532, -14.102], [-9.042, 10.866, -14.105], [-1.657, 1.521, -14.092], [-0.334, 6.193, -14.084], [0.331, 3.502, -14.089], [-11.05, 8.869, -14.1], [-3.016, 6.858, -14.074], [-5.03, 4.851, -14.053], [-8.824, 6.662, -12.702], [-6.859, 8.692, -12.684], [1.894, 3.985, -12.648], [-2.761, 2.653, -12.638], [-7.516, 11.318, -12.654], [-4.143, 8.026, -12.628], [-0.811, 4.611, -12.634], [-1.459, 7.29, -12.577], [-9.482, 9.326, -12.606], [-6.202, 5.994, -12.594], [-3.477, 5.33, -12.568], [-0.121, 1.968, -12.548], [-0.1, 6.027, -10.687], [-7.86, 5.591, -10.622], [-7.938, 9.763, -10.627], [-5.828, 7.661, -10.552], [-9.96, 7.358, -10.517], [-5.118, 4.853, -10.477], [1.407, 2.168, -10.272], [-1.502, 2.154, -10.227], [-2.499, 5.891, -10.102], [1.988, 4.113, -8.785], [-1.99, 3.958, -8.564], [-2.021, 7.82, -8.459], [-10.134, 8.378, -8.408], [-5.99, 8.076, -8.274], [0.033, 4.047, -7.196], [3.885, 4.0, -7.162], [-3.97, 3.882, -7.106], [-8.069, 8.089, -7.097], [-3.979, 8.05, -7.021], [-0.016, 2.021, -5.73], [-8.035, 6.069, -5.656], [-8.04, 10.076, -5.666], [0.015, 5.956, -5.65], [-3.995, 5.963, -5.695], [-6.021, 10.034, -4.257], [-2.007, 6.021, -4.257], [-6.021, 6.021, -4.257], [-10.034, 10.034, -4.257], [-2.007, 2.007, -4.257], [-10.034, 8.028, -2.838], [-2.007, 8.028, -2.838], [-6.021, 8.028, -2.838], [2.007, 4.014, -2.838], [-2.007, 4.014, -2.838], [-4.014, 8.028, -1.419], [0.0, 4.014, -1.419], [-4.014, 4.014, -1.419], [-8.028, 8.028, -1.419], [4.014, 4.014, -1.419], [-8.028, 6.021, 0.0], [0.0, 6.021, 0.0], [-4.014, 6.021, 0.0], [-8.028, 10.034, 0.0], [0.0, 2.007, 0.0], [-2.007, 6.021, 1.419], [2.007, 2.007, 1.419], [-2.007, 2.007, 1.419], [-6.021, 6.021, 1.419], [-6.021, 10.034, 1.419], [-2.007, 8.028, 2.838], [2.007, 4.014, 2.838], [-2.007, 4.014, 2.838], [-6.021, 8.028, 2.838], [-10.034, 8.028, 2.838], [0.0, 4.014, 4.257], [-8.028, 8.028, 4.257], [4.014, 4.014, 4.257], [-4.014, 4.014, 4.257], [-4.014, 8.028, 4.257], [0.036, 6.011, 5.671], [-8.083, 10.033, 5.657], [-0.007, 2.004, 5.71], [-3.939, 6.01, 5.656], [-8.06, 6.046, 5.727], [-5.944, 6.054, 7.035], [-6.144, 10.071, 7.112], [-1.931, 5.985, 7.124], [2.014, 2.091, 7.152], [-2.03, 1.914, 7.164], [-1.877, 8.07, 8.312], [-1.643, 3.923, 8.446], [-10.409, 8.103, 8.427], [-6.051, 8.027, 8.486], [2.005, 3.991, 8.759], [-0.195, 0.509, 10.366], [0.193, 3.382, 10.346], [-4.868, 8.928, 10.511], [-6.942, 6.994, 10.562], [-9.575, 7.814, 10.601], [-2.561, 4.063, 10.6], [-6.156, 4.147, 10.621], [-4.204, 6.2, 10.691], [-0.136, 6.099, 10.712], [-7.795, 9.76, 10.703], [-8.571, 6.559, 12.653], [-6.562, 8.584, 12.656], [0.109, 1.899, 12.654], [-0.561, 4.563, 12.694], [-7.26, 11.271, 12.67], [-3.866, 7.845, 12.692], [-5.85, 5.871, 12.691], [-2.585, 2.511, 12.747], [-9.25, 9.282, 12.734], [2.113, 3.888, 12.743], [-1.185, 7.185, 12.779], [-3.221, 5.222, 12.793], [-7.02, 7.023, 14.142], [-5.016, 9.023, 14.145], [-9.695, 7.687, 14.157], [-1.015, 2.995, 14.188], [-0.333, 0.34, 14.167], [-7.689, 9.7, 14.169], [-6.358, 4.342, 14.192], [0.979, 5.001, 14.203], [1.652, 2.331, 14.19], [-4.359, 6.353, 14.218], [-3.686, 3.673, 14.231], [-1.683, 5.675, 14.231], [-8.566, 6.554, 14.86], [0.12, 1.874, 14.878], [-6.56, 8.561, 14.869], [-7.228, 11.243, 14.878], [2.131, 3.877, 14.889], [-5.907, 5.89, 14.895], [-3.894, 7.901, 14.897], [-9.238, 9.23, 14.891], [-0.553, 4.533, 14.912], [-2.555, 2.533, 14.918], [-1.221, 7.224, 14.933], [-3.227, 5.215, 14.942], [-7.027, 7.016, 16.424], [-4.352, 6.345, 16.448], [-5.018, 9.024, 16.424], [-6.358, 4.338, 16.447], [-3.677, 3.659, 16.467], [-1.0, 2.989, 16.448], [1.672, 2.326, 16.44], [-1.67, 5.666, 16.466], [1.004, 4.995, 16.451], [-0.33, 0.321, 16.434], [-9.696, 7.679, 16.428], [-7.689, 9.69, 16.428], [-5.905, 5.889, 17.965], [-3.226, 5.213, 17.983], [-3.898, 7.896, 17.965], [-1.219, 7.221, 17.982], [-2.554, 2.532, 17.989], [0.123, 1.867, 17.977], [-9.244, 9.23, 17.969], [-0.546, 4.54, 17.988], [2.131, 3.874, 17.978], [-7.236, 11.238, 17.968], [-8.578, 6.557, 17.962], [-6.572, 8.564, 17.962], [-7.035, 7.021, 18.671], [-4.356, 6.347, 18.68], [-5.028, 9.027, 18.672], [-6.364, 4.34, 18.679], [-3.683, 3.665, 18.697], [-1.01, 2.997, 18.695], [1.667, 2.33, 18.689], [-1.677, 5.671, 18.696], [0.999, 5.002, 18.698], [-0.339, 0.324, 18.687], [-9.707, 7.688, 18.679], [-7.701, 9.695, 18.681], [-5.91, 5.896, 20.199], [-3.228, 5.216, 20.219], [-3.904, 7.901, 20.198], [-1.221, 7.222, 20.217], [-2.558, 2.539, 20.241], [0.113, 1.879, 20.226], [-9.25, 9.234, 20.227], [-0.552, 4.545, 20.236], [2.123, 3.881, 20.235], [-7.238, 11.245, 20.224], [-8.586, 6.565, 20.214], [-6.581, 8.569, 20.215]]}, "structure_relaxed_in_r2scan": {"lattice_angstrom": [[4.014, 4.014, 0.0], [-12.041, 8.028, 0.0], [2.457, -2.309, 36.574]], "species": ["B", "B", "B", "B", "B", "B", "B", "B", "B", "B", "B", "B", "B", "B", "B", "B", "B", "B", "B", "B", "B", "B", "B", "B", "Re", "Re", "Re", "Re", "Re", "Re", "Re", "Re", "Re", "Re", "Re", "Re", "As", "As", "As", "Al", "Al", "Al", "Al", "Al", "Al", "As", "As", "As", "As", "As", "Al", "Al", "Al", "Al", "Al", "As", "As", "As", "As", "As", "Al", "Al", "Al", "Al", "Al", "As", "As", "As", "As", "As", "Al", "Al", "Al", "Al", "Al", "As", "As", "As", "As", "As", "Al", "Al", "Al", "Al", "Al", "As", "As", "As", "As", "As", "Al", "Al", "Al", "Al", "Al", "As", "As", "As", "As", "As", "Al", "Al", "Al", "Al", "Al", "As", "As", "As", "As", "As", "Al", "Al", "Al", "Al", "Al", "Al", "Al", "As", "As", "As", "Re", "Re", "Re", "Re", "Re", "Re", "Re", "Re", "Re", "Re", "Re", "Re", "B", "B", "B", "B", "B", "B", "B", "B", "B", "B", "B", "B", "B", "B", "B", "B", "B", "B", "B", "B", "B", "B", "B", "B", "Re", "Re", "Re", "Re", "Re", "Re", "Re", "Re", "Re", "Re", "Re", "Re", "B", "B", "B", "B", "B", "B", "B", "B", "B", "B", "B", "B", "B", "B", "B", "B", "B", "B", "B", "B", "B", "B", "B", "B", "Re", "Re", "Re", "Re", "Re", "Re", "Re", "Re", "Re", "Re", "Re", "Re"], "cartesian_positions_angstrom": [[-8.834, 6.665, -14.856], [-6.819, 8.66, -14.849], [-7.496, 11.354, -14.832], [-4.146, 7.987, -14.821], [-2.799, 2.651, -14.816], [-9.514, 9.332, -14.828], [-0.803, 4.652, -14.803], [-6.14, 5.991, -14.817], [1.872, 3.989, -14.8], [-1.469, 7.332, -14.795], [-0.12, 1.967, -14.812], [-3.486, 5.333, -14.802], [-7.692, 5.521, -14.131], [-8.37, 8.201, -14.135], [-6.359, 10.213, -14.138], [-2.367, 4.214, -14.106], [-5.682, 7.53, -14.109], [-9.037, 10.862, -14.102], [-1.648, 1.516, -14.088], [-0.332, 6.192, -14.09], [0.333, 3.499, -14.087], [-11.038, 8.868, -14.092], [-3.014, 6.864, -14.083], [-5.014, 4.862, -14.062], [-8.84, 6.662, -12.699], [-6.859, 8.693, -12.686], [1.87, 3.994, -12.655], [-2.764, 2.673, -12.652], [-7.528, 11.326, -12.64], [-4.15, 8.042, -12.637], [-0.814, 4.605, -12.628], [-1.468, 7.318, -12.596], [-9.492, 9.341, -12.588], [-6.203, 6.006, -12.595], [-3.469, 5.353, -12.572], [-0.127, 1.977, -12.515], [-0.107, 6.055, -10.692], [-7.867, 5.611, -10.544], [-7.902, 9.736, -10.575], [-5.774, 7.643, -10.55], [-9.96, 7.401, -10.519], [-5.082, 4.843, -10.471], [1.404, 2.139, -10.212], [-1.501, 2.132, -10.179], [-2.495, 5.879, -10.068], [1.959, 4.111, -8.766], [-2.0, 3.952, -8.541], [-2.002, 7.808, -8.461], [-10.144, 8.368, -8.391], [-5.976, 8.142, -8.293], [0.01, 4.044, -7.173], [3.872, 3.984, -7.15], [-3.971, 3.88, -7.088], [-8.064, 8.067, -7.094], [-3.971, 8.04, -7.013], [-0.019, 2.011, -5.724], [-8.031, 6.056, -5.656], [-8.042, 10.057, -5.666], [0.013, 5.956, -5.637], [-3.999, 5.956, -5.692], [-6.021, 10.034, -4.257], [-2.007, 6.021, -4.257], [-6.021, 6.021, -4.257], [-10.034, 10.034, -4.257], [-2.007, 2.007, -4.257], [-10.034, 8.028, -2.838], [-2.007, 8.028, -2.838], [-6.021, 8.028, -2.838], [2.007, 4.014, -2.838], [-2.007, 4.014, -2.838], [-4.014, 8.028, -1.419], [0.0, 4.014, -1.419], [-4.014, 4.014, -1.419], [-8.028, 8.028, -1.419], [4.014, 4.014, -1.419], [-8.028, 6.021, 0.0], [0.0, 6.021, 0.0], [-4.014, 6.021, 0.0], [-8.028, 10.034, 0.0], [0.0, 2.007, 0.0], [-2.007, 6.021, 1.419], [2.007, 2.007, 1.419], [-2.007, 2.007, 1.419], [-6.021, 6.021, 1.419], [-6.021, 10.034, 1.419], [-2.007, 8.028, 2.838], [2.007, 4.014, 2.838], [-2.007, 4.014, 2.838], [-6.021, 8.028, 2.838], [-10.034, 8.028, 2.838], [0.0, 4.014, 4.257], [-8.028, 8.028, 4.257], [4.014, 4.014, 4.257], [-4.014, 4.014, 4.257], [-4.014, 8.028, 4.257], [0.027, 6.01, 5.672], [-8.083, 10.035, 5.653], [-0.007, 2.002, 5.717], [-3.934, 6.013, 5.647], [-8.068, 6.04, 5.725], [-5.944, 6.031, 7.002], [-6.149, 10.062, 7.108], [-1.944, 5.99, 7.125], [2.024, 2.082, 7.156], [-2.039, 1.911, 7.162], [-1.763, 8.077, 8.335], [-1.658, 3.92, 8.434], [-10.378, 8.092, 8.424], [-6.01, 8.004, 8.456], [2.011, 3.986, 8.759], [-0.163, 0.527, 10.306], [0.183, 3.374, 10.294], [-4.949, 8.964, 10.51], [-6.963, 7.009, 10.514], [-9.602, 7.818, 10.62], [-2.488, 4.069, 10.612], [-6.208, 4.177, 10.615], [-4.153, 6.193, 10.62], [-0.139, 6.121, 10.646], [-7.819, 9.775, 10.628], [-8.573, 6.561, 12.682], [-6.57, 8.576, 12.648], [0.12, 1.892, 12.623], [-0.552, 4.557, 12.661], [-7.255, 11.251, 12.649], [-3.877, 7.854, 12.678], [-5.859, 5.871, 12.681], [-2.577, 2.509, 12.717], [-9.228, 9.268, 12.73], [2.115, 3.872, 12.745], [-1.19, 7.182, 12.761], [-3.227, 5.208, 12.781], [-7.031, 7.031, 14.152], [-5.029, 9.031, 14.152], [-9.716, 7.701, 14.161], [-1.024, 3.004, 14.171], [-0.338, 0.35, 14.159], [-7.701, 9.713, 14.177], [-6.371, 4.35, 14.18], [0.968, 5.015, 14.187], [1.639, 2.326, 14.186], [-4.369, 6.36, 14.206], [-3.691, 3.674, 14.218], [-1.692, 5.676, 14.217], [-8.578, 6.561, 14.882], [0.109, 1.88, 14.884], [-6.566, 8.566, 14.887], [-7.236, 11.256, 14.889], [2.128, 3.879, 14.878], [-5.918, 5.889, 14.898], [-3.894, 7.91, 14.9], [-9.25, 9.233, 14.903], [-0.559, 4.532, 14.907], [-2.548, 2.539, 14.914], [-1.228, 7.229, 14.927], [-3.227, 5.212, 14.938], [-7.032, 7.024, 16.42], [-4.36, 6.353, 16.423], [-5.028, 9.026, 16.42], [-6.365, 4.345, 16.434], [-3.684, 3.661, 16.452], [-1.007, 3.001, 16.438], [1.664, 2.33, 16.433], [-1.673, 5.674, 16.453], [0.994, 5.005, 16.433], [-0.337, 0.33, 16.426], [-9.709, 7.688, 16.423], [-7.698, 9.7, 16.415], [-5.908, 5.894, 17.966], [-3.227, 5.218, 17.977], [-3.902, 7.9, 17.967], [-1.223, 7.227, 17.981], [-2.557, 2.542, 17.986], [0.121, 1.874, 17.983], [-9.249, 9.237, 17.971], [-0.552, 4.549, 17.987], [2.128, 3.88, 17.976], [-7.241, 11.243, 17.973], [-8.582, 6.56, 17.97], [-6.577, 8.57, 17.97], [-7.044, 7.028, 18.658], [-4.364, 6.356, 18.665], [-5.037, 9.036, 18.664], [-6.372, 4.352, 18.671], [-3.692, 3.676, 18.684], [-1.016, 3.008, 18.676], [1.659, 2.34, 18.682], [-1.685, 5.684, 18.683], [0.992, 5.013, 18.688], [-0.348, 0.334, 18.68], [-9.713, 7.695, 18.664], [-7.71, 9.702, 18.679], [-5.917, 5.907, 20.198], [-3.235, 5.225, 20.212], [-3.915, 7.908, 20.198], [-1.226, 7.232, 20.223], [-2.566, 2.549, 20.233], [0.104, 1.891, 20.224], [-9.262, 9.239, 20.228], [-0.556, 4.557, 20.222], [2.116, 3.888, 20.239], [-7.243, 11.254, 20.226], [-8.59, 6.57, 20.218], [-6.588, 8.57, 20.224]]}}, {"contact_face": "(0001)", "contact_strains_percent": [6.9, -4.8], "area_angstrom2": 96.7, "formula": "Al50As53B104Re65", "electron_barrier_eV": 0.91, "hole_barrier_eV": 1.08, "interface_energy_J_per_m2": 2.89, "k_mesh": [4, 2, 1], "largest_force_eV_per_angstrom": 0.087, "relaxation_settled": true, "thickest_mixed_layer_angstrom": 0.0, "contact_atoms": 169, "contact_atoms_over_3.6_angstrom_from_the_semiconductors": 131, "structure_from_the_learned_potential": {"lattice_angstrom": [[-8.028, 0.0, 0.0], [-4.014, -12.041, 0.0], [-2.4, 3.513, 40.884]], "species": ["B", "B", "B", "B", "B", "B", "B", "B", "B", "B", "B", "B", "B", "B", "B", "B", "B", "B", "B", "B", "B", "B", "B", "B", "B", "B", "Re", "Re", "Re", "Re", "Re", "Re", "Re", "Re", "Re", "Re", "Re", "Re", "Re", "As", "As", "As", "As", "Al", "Al", "As", "As", "Al", "Al", "Al", "Al", "Al", "As", "As", "As", "As", "As", "As", "Al", "Al", "Al", "Al", "Al", "Al", "As", "As", "As", "As", "As", "As", "Al", "Al", "Al", "Al", "Al", "Al", "As", "As", "As", "As", "As", "As", "Al", "Al", "Al", "Al", "Al", "Al", "As", "As", "As", "As", "As", "As", "Al", "Al", "Al", "Al", "Al", "Al", "As", "As", "As", "As", "As", "As", "Al", "Al", "Al", "Al", "Al", "Al", "As", "As", "As", "As", "As", "As", "Al", "Al", "Al", "Al", "Al", "Al", "As", "As", "As", "As", "As", "As", "Al", "Al", "Al", "Al", "Al", "Al", "Al", "As", "As", "As", "As", "As", "Re", "Re", "Re", "Re", "Re", "Re", "Re", "Re", "Re", "Re", "Re", "Re", "Re", "B", "B", "B", "B", "B", "B", "B", "B", "B", "B", "B", "B", "B", "B", "B", "B", "B", "B", "B", "B", "B", "B", "B", "B", "B", "B", "Re", "Re", "Re", "Re", "Re", "Re", "Re", "Re", "Re", "Re", "Re", "Re", "Re", "B", "B", "B", "B", "B", "B", "B", "B", "B", "B", "B", "B", "B", "B", "B", "B", "B", "B", "B", "B", "B", "B", "B", "B", "B", "B", "Re", "Re", "Re", "Re", "Re", "Re", "Re", "Re", "Re", "Re", "Re", "Re", "Re", "B", "B", "B", "B", "B", "B", "B", "B", "B", "B", "B", "B", "B", "B", "B", "B", "B", "B", "B", "B", "B", "B", "B", "B", "B", "B", "Re", "Re", "Re", "Re", "Re", "Re", "Re", "Re", "Re", "Re", "Re", "Re", "Re"], "cartesian_positions_angstrom": [[-0.984, -2.864, -15.39], [-9.319, -5.649, -15.404], [-6.839, -7.495, -15.407], [-4.382, -9.353, -15.404], [-9.623, -8.424, -15.406], [-4.056, -6.566, -15.401], [-3.454, -1.004, -15.384], [-7.148, -10.275, -15.376], [-6.515, -4.712, -15.372], [-9.94, -11.202, -15.366], [-6.22, -1.937, -15.355], [-3.761, -3.79, -15.357], [-0.679, -0.093, -15.347], [-3.279, -8.107, -14.71], [-8.222, -4.405, -14.672], [-8.556, -7.175, -14.677], [-6.092, -9.014, -14.671], [-8.868, -9.954, -14.651], [-5.757, -6.245, -14.649], [-2.708, -2.533, -14.64], [-6.394, -11.804, -14.636], [-3.63, -10.875, -14.636], [-5.164, -0.676, -14.633], [-5.45, -3.46, -14.626], [-7.934, -1.637, -14.617], [-3.0, -5.326, -14.635], [-1.015, -2.971, -13.244], [-6.872, -7.437, -13.24], [-3.507, -1.0, -13.224], [-4.382, -9.268, -13.236], [-9.625, -8.401, -13.24], [-9.287, -5.635, -13.228], [-4.074, -6.631, -13.226], [-6.562, -4.725, -13.218], [-6.247, -1.943, -13.182], [-9.99, -11.186, -13.168], [-7.162, -10.24, -13.164], [-3.771, -3.789, -13.134], [-0.638, -0.138, -13.114], [-8.806, -9.829, -11.375], [-3.757, -10.676, -11.307], [-8.067, -1.9, -11.274], [-7.681, -6.009, -11.274], [-5.996, -8.734, -11.179], [-6.383, -11.776, -11.15], [-3.852, -5.364, -11.093], [-3.808, -2.215, -11.077], [-10.069, -7.068, -11.013], [-5.955, -2.053, -9.953], [-5.852, -5.759, -9.712], [-1.893, -2.313, -9.536], [-10.198, -10.202, -9.462], [-5.98, -8.035, -8.744], [-2.069, -0.022, -8.641], [-10.113, -7.952, -8.625], [-1.929, -4.386, -8.448], [-6.021, -0.211, -8.344], [-6.022, -3.856, -8.31], [-8.02, -8.008, -7.257], [-4.057, -7.998, -7.17], [-0.088, -0.004, -7.106], [-3.892, -3.993, -7.064], [-3.965, -0.021, -7.055], [-8.085, -4.009, -6.997], [-8.008, -6.078, -5.688], [-8.056, -1.974, -5.644], [-4.033, -6.031, -5.687], [-3.988, -2.004, -5.639], [-8.022, -9.991, -5.74], [-4.022, -10.011, -5.727], [-6.021, -10.034, -4.257], [-6.021, -6.021, -4.257], [-10.034, -10.034, -4.257], [-2.007, -6.021, -4.257], [-2.007, -2.007, -4.257], [-6.021, -2.007, -4.257], [-6.021, -8.028, -2.838], [-6.021, -4.014, -2.838], [-10.034, -8.028, -2.838], [-2.007, -4.014, -2.838], [-2.007, 0.0, -2.838], [-6.021, 0.0, -2.838], [-4.014, -12.041, -1.419], [-4.014, -8.028, -1.419], [-8.028, -12.041, -1.419], [-8.028, -8.028, -1.419], [-8.028, -4.014, -1.419], [-4.014, -4.014, -1.419], [-4.014, -10.034, 0.0], [-4.014, -6.021, 0.0], [-8.028, -10.034, 0.0], [-8.028, -6.021, 0.0], [-8.028, -2.007, 0.0], [-4.014, -2.007, 0.0], [-6.021, -2.007, 1.419], [-10.034, -10.034, 1.419], [-2.007, -2.007, 1.419], [-6.021, -10.034, 1.419], [-6.021, -6.021, 1.419], [-2.007, -6.021, 1.419], [-10.034, -12.041, 2.838], [-10.034, -8.028, 2.838], [-6.021, -12.041, 2.838], [-6.021, -8.028, 2.838], [-6.021, -4.014, 2.838], [-2.007, -4.014, 2.838], [-4.014, -4.014, 4.257], [-8.028, -12.041, 4.257], [-8.028, -4.014, 4.257], [-4.014, -12.041, 4.257], [-4.014, -8.028, 4.257], [-8.028, -8.028, 4.257], [-4.083, -1.962, 5.701], [-8.016, -10.084, 5.7], [-8.027, -2.0, 5.734], [-3.995, -10.068, 5.767], [-4.006, -6.029, 5.607], [-8.031, -5.987, 5.64], [-5.999, -6.031, 6.98], [-10.054, -6.11, 7.027], [-2.059, -1.89, 7.083], [-6.048, -10.151, 7.17], [-6.044, -1.874, 7.233], [-9.974, -10.141, 7.214], [-9.416, -8.037, 8.337], [-2.468, -3.973, 8.337], [-5.911, -7.987, 8.413], [-5.936, -4.072, 8.425], [-2.088, -0.045, 8.718], [-6.076, -0.055, 8.94], [-3.595, -7.95, 9.059], [-8.255, -4.088, 9.08], [-4.266, -11.964, 10.401], [-3.958, -0.439, 10.434], [-2.905, -3.416, 10.776], [-6.256, -7.582, 10.8], [-5.681, -4.395, 10.855], [-8.127, -9.83, 10.884], [-8.432, -5.726, 10.906], [-8.027, -2.5, 10.93], [-3.341, -6.381, 10.947], [-3.552, -9.476, 10.966], [-9.184, -3.97, 12.738], [-9.84, -9.58, 12.777], [-3.732, -2.02, 12.778], [-4.338, -7.742, 12.79], [-6.775, -5.84, 12.787], [-3.998, -4.878, 12.792], [-9.604, -6.778, 12.795], [-7.459, -11.369, 12.842], [-0.887, -1.148, 12.841], [-6.495, -2.978, 12.848], [-4.658, -10.547, 12.865], [-6.14, -0.294, 12.884], [-7.13, -8.682, 12.884], [-2.921, -3.628, 14.225], [-8.49, -5.516, 14.237], [-3.254, -6.431, 14.249], [-5.709, -4.57, 14.257], [-8.81, -8.291, 14.268], [-2.612, -0.872, 14.272], [-9.096, -11.064, 14.28], [-8.176, -2.728, 14.268], [-3.558, -9.228, 14.28], [-6.026, -7.365, 14.281], [-5.376, -1.804, 14.282], [-6.324, -10.146, 14.308], [-11.862, -11.998, 14.307], [-9.25, -3.98, 14.961], [-3.676, -2.128, 14.974], [-9.87, -9.539, 14.991], [-3.999, -4.896, 14.979], [-9.564, -6.764, 14.983], [-6.772, -5.832, 14.986], [-6.15, -0.273, 15.001], [-4.318, -7.687, 14.991], [-0.913, -1.206, 15.012], [-6.457, -3.058, 15.008], [-7.386, -11.395, 15.023], [-4.624, -10.466, 15.032], [-7.084, -8.61, 15.034], [-8.197, -2.74, 16.504], [-5.408, -1.809, 16.52], [-2.636, -0.888, 16.52], [-11.896, -12.002, 16.533], [-8.507, -5.516, 16.49], [-5.722, -4.589, 16.507], [-2.942, -3.66, 16.492], [-8.819, -8.294, 16.52], [-6.033, -7.363, 16.522], [-3.26, -6.439, 16.499], [-9.12, -11.072, 16.523], [-6.344, -10.148, 16.539], [-3.566, -9.22, 16.517], [-6.468, -3.056, 18.018], [-3.688, -2.133, 18.019], [-0.91, -1.206, 18.027], [-6.157, -0.279, 18.029], [-6.781, -5.833, 18.016], [-3.998, -4.908, 18.01], [-9.248, -3.984, 18.01], [-7.089, -8.612, 18.032], [-4.308, -7.686, 18.022], [-9.559, -6.761, 18.014], [-7.396, -11.394, 18.034], [-4.616, -10.468, 18.034], [-9.865, -9.54, 18.028], [-8.177, -2.735, 18.733], [-5.397, -1.808, 18.741], [-2.619, -0.883, 18.743], [-11.881, -11.997, 18.75], [-8.487, -5.512, 18.726], [-5.707, -4.586, 18.733], [-2.927, -3.661, 18.726], [-8.795, -8.29, 18.742], [-6.016, -7.364, 18.744], [-3.237, -6.438, 18.731], [-9.103, -11.07, 18.747], [-6.325, -10.144, 18.755], [-3.546, -9.216, 18.745], [-6.447, -3.052, 20.247], [-3.668, -2.128, 20.249], [-0.889, -1.201, 20.255], [-6.138, -0.273, 20.259], [-6.757, -5.833, 20.246], [-3.975, -4.907, 20.242], [-9.226, -3.98, 20.242], [-7.065, -8.61, 20.262], [-4.286, -7.684, 20.254], [-9.536, -6.758, 20.248], [-7.374, -11.389, 20.262], [-4.595, -10.462, 20.263], [-9.845, -9.535, 20.258], [-8.174, -2.734, 21.755], [-5.397, -1.807, 21.76], [-2.618, -0.881, 21.761], [-11.881, -11.995, 21.769], [-8.484, -5.514, 21.751], [-5.704, -4.589, 21.746], [-2.925, -3.662, 21.75], [-8.794, -8.292, 21.766], [-6.015, -7.368, 21.767], [-3.236, -6.442, 21.761], [-9.103, -11.069, 21.768], [-6.324, -10.144, 21.775], [-3.546, -9.217, 21.769], [-6.467, -3.057, 22.471], [-3.688, -2.131, 22.474], [-0.908, -1.204, 22.481], [-6.161, -0.276, 22.485], [-6.776, -5.841, 22.47], [-3.995, -4.914, 22.467], [-9.243, -3.984, 22.468], [-7.086, -8.618, 22.49], [-4.309, -7.69, 22.483], [-9.556, -6.765, 22.475], [-7.396, -11.394, 22.489], [-4.617, -10.467, 22.49], [-9.867, -9.54, 22.486], [-8.191, -2.733, 23.981], [-5.418, -1.808, 23.991], [-2.63, -0.888, 23.986], [-11.895, -11.996, 24.003], [-8.503, -5.52, 23.975], [-5.72, -4.595, 23.958], [-2.943, -3.664, 23.974], [-8.808, -8.294, 24.0], [-6.037, -7.376, 24.005], [-3.253, -6.45, 23.997], [-9.128, -11.072, 23.995], [-6.342, -10.149, 24.014], [-3.57, -9.221, 24.0]]}, "structure_relaxed_in_r2scan": {"lattice_angstrom": [[-8.028, 0.0, 0.0], [-4.014, -12.041, 0.0], [-2.415, 3.51, 40.864]], "species": ["B", "B", "B", "B", "B", "B", "B", "B", "B", "B", "B", "B", "B", "B", "B", "B", "B", "B", "B", "B", "B", "B", "B", "B", "B", "B", "Re", "Re", "Re", "Re", "Re", "Re", "Re", "Re", "Re", "Re", "Re", "Re", "Re", "As", "As", "As", "As", "Al", "Al", "As", "As", "Al", "Al", "Al", "Al", "Al", "As", "As", "As", "As", "As", "As", "Al", "Al", "Al", "Al", "Al", "Al", "As", "As", "As", "As", "As", "As", "Al", "Al", "Al", "Al", "Al", "Al", "As", "As", "As", "As", "As", "As", "Al", "Al", "Al", "Al", "Al", "Al", "As", "As", "As", "As", "As", "As", "Al", "Al", "Al", "Al", "Al", "Al", "As", "As", "As", "As", "As", "As", "Al", "Al", "Al", "Al", "Al", "Al", "As", "As", "As", "As", "As", "As", "Al", "Al", "Al", "Al", "Al", "Al", "As", "As", "As", "As", "As", "As", "Al", "Al", "Al", "Al", "Al", "Al", "Al", "As", "As", "As", "As", "As", "Re", "Re", "Re", "Re", "Re", "Re", "Re", "Re", "Re", "Re", "Re", "Re", "Re", "B", "B", "B", "B", "B", "B", "B", "B", "B", "B", "B", "B", "B", "B", "B", "B", "B", "B", "B", "B", "B", "B", "B", "B", "B", "B", "Re", "Re", "Re", "Re", "Re", "Re", "Re", "Re", "Re", "Re", "Re", "Re", "Re", "B", "B", "B", "B", "B", "B", "B", "B", "B", "B", "B", "B", "B", "B", "B", "B", "B", "B", "B", "B", "B", "B", "B", "B", "B", "B", "Re", "Re", "Re", "Re", "Re", "Re", "Re", "Re", "Re", "Re", "Re", "Re", "Re", "B", "B", "B", "B", "B", "B", "B", "B", "B", "B", "B", "B", "B", "B", "B", "B", "B", "B", "B", "B", "B", "B", "B", "B", "B", "B", "Re", "Re", "Re", "Re", "Re", "Re", "Re", "Re", "Re", "Re", "Re", "Re", "Re"], "cartesian_positions_angstrom": [[-0.991, -2.852, -15.403], [-9.322, -5.638, -15.417], [-6.832, -7.491, -15.424], [-4.371, -9.34, -15.426], [-9.617, -8.414, -15.425], [-4.051, -6.559, -15.416], [-3.458, -0.99, -15.397], [-7.122, -10.272, -15.386], [-6.515, -4.711, -15.385], [-9.935, -11.198, -15.387], [-6.223, -1.932, -15.363], [-3.766, -3.783, -15.368], [-0.68, -0.088, -15.363], [-3.243, -8.092, -14.707], [-8.189, -4.394, -14.685], [-8.535, -7.163, -14.69], [-6.054, -9.008, -14.673], [-8.836, -9.949, -14.666], [-5.743, -6.235, -14.662], [-2.696, -2.518, -14.637], [-6.377, -11.802, -14.627], [-3.606, -10.864, -14.654], [-5.156, -0.665, -14.642], [-5.437, -3.449, -14.634], [-7.916, -1.628, -14.619], [-2.982, -5.311, -14.646], [-1.022, -2.999, -13.271], [-6.876, -7.448, -13.26], [-3.515, -1.012, -13.25], [-4.351, -9.286, -13.262], [-9.608, -8.416, -13.253], [-9.284, -5.633, -13.259], [-4.067, -6.635, -13.264], [-6.574, -4.736, -13.249], [-6.248, -1.945, -13.214], [-9.985, -11.187, -13.206], [-7.144, -10.248, -13.172], [-3.807, -3.791, -13.154], [-0.654, -0.112, -13.129], [-8.779, -9.871, -11.369], [-3.791, -10.645, -11.28], [-8.123, -1.895, -11.276], [-7.701, -6.053, -11.274], [-5.908, -8.704, -11.194], [-6.37, -11.806, -11.142], [-3.899, -5.396, -11.079], [-3.799, -2.214, -11.071], [-10.11, -7.063, -11.028], [-5.977, -2.057, -9.985], [-5.89, -5.751, -9.689], [-1.914, -2.293, -9.496], [-10.184, -10.197, -9.46], [-5.978, -8.03, -8.742], [-2.065, -0.001, -8.617], [-10.116, -7.946, -8.63], [-1.92, -4.401, -8.461], [-6.022, -0.218, -8.359], [-6.043, -3.841, -8.303], [-8.024, -8.013, -7.264], [-4.055, -7.995, -7.167], [-0.077, -0.007, -7.098], [-3.889, -3.998, -7.08], [-3.974, -0.03, -7.051], [-8.099, -4.012, -6.982], [-8.007, -6.086, -5.681], [-8.055, -1.974, -5.632], [-4.032, -6.027, -5.68], [-3.99, -2.015, -5.635], [-8.023, -9.994, -5.736], [-4.022, -10.009, -5.718], [-6.021, -10.034, -4.257], [-6.021, -6.021, -4.257], [-10.034, -10.034, -4.257], [-2.007, -6.021, -4.257], [-2.007, -2.007, -4.257], [-6.021, -2.007, -4.257], [-6.021, -8.028, -2.838], [-6.021, -4.014, -2.838], [-10.034, -8.028, -2.838], [-2.007, -4.014, -2.838], [-2.007, 0.0, -2.838], [-6.021, 0.0, -2.838], [-4.014, -12.041, -1.419], [-4.014, -8.028, -1.419], [-8.028, -12.041, -1.419], [-8.028, -8.028, -1.419], [-8.028, -4.014, -1.419], [-4.014, -4.014, -1.419], [-4.014, -10.034, 0.0], [-4.014, -6.021, 0.0], [-8.028, -10.034, 0.0], [-8.028, -6.021, 0.0], [-8.028, -2.007, 0.0], [-4.014, -2.007, 0.0], [-6.021, -2.007, 1.419], [-10.034, -10.034, 1.419], [-2.007, -2.007, 1.419], [-6.021, -10.034, 1.419], [-6.021, -6.021, 1.419], [-2.007, -6.021, 1.419], [-10.034, -12.041, 2.838], [-10.034, -8.028, 2.838], [-6.021, -12.041, 2.838], [-6.021, -8.028, 2.838], [-6.021, -4.014, 2.838], [-2.007, -4.014, 2.838], [-4.014, -4.014, 4.257], [-8.028, -12.041, 4.257], [-8.028, -4.014, 4.257], [-4.014, -12.041, 4.257], [-4.014, -8.028, 4.257], [-8.028, -8.028, 4.257], [-4.094, -1.968, 5.696], [-8.012, -10.08, 5.693], [-8.035, -2.0, 5.726], [-3.998, -10.07, 5.761], [-4.012, -6.03, 5.604], [-8.018, -5.992, 5.634], [-5.995, -6.05, 7.006], [-10.049, -6.117, 7.007], [-2.069, -1.924, 7.089], [-6.049, -10.159, 7.183], [-6.059, -1.897, 7.241], [-9.973, -10.126, 7.211], [-9.419, -8.032, 8.336], [-2.469, -4.005, 8.336], [-5.92, -8.004, 8.449], [-5.956, -4.086, 8.439], [-2.115, -0.067, 8.712], [-6.055, -0.058, 8.93], [-3.593, -7.934, 9.074], [-8.271, -4.116, 9.114], [-4.258, -11.977, 10.332], [-3.945, -0.498, 10.461], [-2.857, -3.395, 10.779], [-6.228, -7.605, 10.842], [-5.609, -4.292, 10.869], [-8.155, -9.831, 10.88], [-8.415, -5.766, 10.916], [-7.998, -2.485, 10.922], [-3.364, -6.377, 10.964], [-3.532, -9.518, 10.97], [-9.17, -3.972, 12.747], [-9.856, -9.586, 12.802], [-3.756, -2.046, 12.792], [-4.338, -7.766, 12.801], [-6.785, -5.834, 12.812], [-4.012, -4.876, 12.818], [-9.624, -6.783, 12.813], [-7.484, -11.37, 12.86], [-0.89, -1.152, 12.857], [-6.497, -2.959, 12.87], [-4.652, -10.576, 12.893], [-6.157, -0.288, 12.905], [-7.157, -8.684, 12.915], [-2.909, -3.628, 14.222], [-8.484, -5.51, 14.249], [-3.254, -6.431, 14.262], [-5.703, -4.566, 14.26], [-8.817, -8.28, 14.279], [-2.604, -0.86, 14.267], [-9.087, -11.054, 14.297], [-8.165, -2.716, 14.286], [-3.562, -9.224, 14.296], [-6.023, -7.367, 14.271], [-5.358, -1.794, 14.298], [-6.318, -10.144, 14.303], [-11.844, -11.993, 14.316], [-9.258, -3.981, 14.976], [-3.676, -2.118, 14.987], [-9.88, -9.536, 15.016], [-4.006, -4.885, 14.998], [-9.576, -6.76, 14.998], [-6.768, -5.831, 15.002], [-6.16, -0.271, 15.022], [-4.337, -7.685, 15.009], [-0.932, -1.196, 15.022], [-6.46, -3.049, 15.037], [-7.399, -11.393, 15.031], [-4.639, -10.468, 15.046], [-7.099, -8.599, 15.052], [-8.181, -2.727, 16.493], [-5.385, -1.796, 16.524], [-2.63, -0.871, 16.518], [-11.889, -11.993, 16.532], [-8.494, -5.507, 16.478], [-5.709, -4.574, 16.505], [-2.923, -3.649, 16.487], [-8.812, -8.292, 16.525], [-6.024, -7.358, 16.515], [-3.249, -6.431, 16.488], [-9.102, -11.062, 16.525], [-6.34, -10.142, 16.539], [-3.558, -9.211, 16.504], [-6.466, -3.044, 18.024], [-3.689, -2.123, 18.026], [-0.917, -1.195, 18.029], [-6.163, -0.271, 18.034], [-6.776, -5.826, 18.02], [-3.995, -4.9, 18.009], [-9.245, -3.977, 18.007], [-7.094, -8.608, 18.039], [-4.311, -7.681, 18.024], [-9.556, -6.758, 18.014], [-7.402, -11.386, 18.046], [-4.623, -10.462, 18.038], [-9.867, -9.536, 18.041], [-8.169, -2.725, 18.727], [-5.386, -1.798, 18.748], [-2.61, -0.873, 18.744], [-11.874, -11.989, 18.753], [-8.477, -5.506, 18.721], [-5.694, -4.576, 18.732], [-2.916, -3.652, 18.724], [-8.787, -8.282, 18.752], [-6.007, -7.358, 18.741], [-3.228, -6.431, 18.725], [-9.096, -11.061, 18.756], [-6.318, -10.136, 18.758], [-3.543, -9.21, 18.739], [-6.458, -3.047, 20.234], [-3.673, -2.123, 20.239], [-0.896, -1.2, 20.241], [-6.15, -0.269, 20.248], [-6.76, -5.83, 20.234], [-3.977, -4.908, 20.231], [-9.233, -3.976, 20.227], [-7.075, -8.607, 20.252], [-4.291, -7.678, 20.242], [-9.545, -6.75, 20.234], [-7.388, -11.384, 20.255], [-4.61, -10.457, 20.253], [-9.856, -9.531, 20.25], [-8.166, -2.726, 21.728], [-5.389, -1.8, 21.741], [-2.609, -0.872, 21.736], [-11.878, -11.986, 21.744], [-8.472, -5.506, 21.734], [-5.691, -4.581, 21.721], [-2.918, -3.652, 21.726], [-8.787, -8.283, 21.749], [-6.005, -7.36, 21.748], [-3.227, -6.433, 21.748], [-9.099, -11.058, 21.75], [-6.322, -10.138, 21.755], [-3.539, -9.21, 21.743], [-6.47, -3.051, 22.446], [-3.692, -2.122, 22.449], [-0.911, -1.198, 22.455], [-6.173, -0.269, 22.458], [-6.773, -5.83, 22.443], [-3.996, -4.903, 22.446], [-9.247, -3.974, 22.441], [-7.092, -8.608, 22.465], [-4.306, -7.686, 22.46], [-9.552, -6.754, 22.454], [-7.406, -11.387, 22.47], [-4.621, -10.461, 22.468], [-9.873, -9.532, 22.465], [-8.188, -2.722, 23.954], [-5.412, -1.792, 23.974], [-2.608, -0.887, 23.963], [-11.878, -11.989, 23.978], [-8.481, -5.508, 23.959], [-5.699, -4.583, 23.937], [-2.933, -3.647, 23.953], [-8.789, -8.288, 23.984], [-6.025, -7.365, 23.988], [-3.24, -6.438, 23.985], [-9.139, -11.058, 23.979], [-6.346, -10.136, 23.999], [-3.554, -9.221, 23.969]]}}], "notes_on_the_results": {"notes": ["the search could add or remove atoms at the chemical potentials given, as if from a reservoir, and the interface energy includes what that gained; had the two crystals been their only source, with pure elements left over, the same cells would give 3.91 J/m², or less if those elements reacted in turn"]}, "run_times": ["structure search with the learned potential PET-MAD, 3 runs (204 to 284 atoms): 1,526 to 1,709 s each on 16 vCPUs (AMD EPYC).", "r²SCAN relaxation in our DFT code (284 atoms): 758 s on 60 vCPUs (AMD EPYC).", "r²SCAN single point in our DFT code (284 atoms): 511 s on 60 vCPUs (AMD EPYC).", "r²SCAN relaxation in our DFT code, 2 runs (204 to 272 atoms): 256 to 566 s each on 16 vCPUs (AMD EPYC).", "r²SCAN single point in our DFT code (204 atoms): 344 s on 16 vCPUs (AMD EPYC).", "r²SCAN single point in our DFT code (272 atoms): 150 s on 60 vCPUs (AMD EPYC)."]}